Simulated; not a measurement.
{"property": "hyperfine couplings of a paramagnetic defect, as ESR and ENDOR would see them", "host": "silicon", "formula": "Si", "defect": "As on a site of Si next to a vacancy of Si", "symbol": "As_Si–v_Si", "charge": 0, "spin_S": "1/2", "method": "Every coupling is calculated by DFT, and not measured, in the plane-wave PAW program VASP 6.6.1 (a patched build), with the tensors as in Szász, Hornos, Marsman and Gali (Phys. Rev. B 88, 075202). Each is under its method's name: the screened hybrid HSE06; DD-PBE0, an unscreened hybrid with a share of 1/ε∞ = 0.089 of exact exchange (with ε∞ from HSE06 in our DFT code); the meta-GGA r²SCAN; or the GGA PBEsol. With less exact exchange a trapped carrier tends to spread further. The cell has 216 sites, on r²SCAN's lattice from our DFT code, with the Γ point alone, a cutoff of 280 eV and the PAW files As_GW and Si_GW. The starting structure and the spin came from an earlier search over sites, shapes and spins, in r²SCAN and HSE06 in our DFT code. HSE06 relaxed it at that spin, aiming at forces under 0.05 eV/Å. Each method was then made self-consistent at that one structure and spin, from HSE06's orbitals. To show the one k-point's error, which is probably smaller in the hybrids, PBEsol was also run on a 2×2×2 Monkhorst–Pack mesh. It leaves out the frozen core's polarisation at As and Si. The calculation is scalar-relativistic, with no spin–orbit coupling, and so has no g shift and no orbital term. It has no vibrations either. Nuclear spins, moments and abundances are from EasySpin's table, after Stone (IAEA INDC(NDS)-0658 and 0650).", "lab_check": "For nuclei other than transition-metal guests' own, the method passed its check against 73 measured couplings of 45 centres: HSE06's median error in a coupling's size was 7%, with 65 within 30%. DD-PBE0's was 7%, r²SCAN's 10% and PBEsol's 19%. HSE06's median error in 16 measured quadrupole couplings' sizes was 8%, and 58 of 71 centres had the point group of their source's model. Signs weren't checked, and many of the measured values were read from abstracts or from others' tables. Another 8 measured centres have no finished calculation.", "known_error": "In tests in HSE06 on a few centres, the largest coupling of the atom with the most spin changed by up to 7% in a cell twice as large (5 centres, in SiC, AlN, Si₃N₄ and HfO₂), by up to 3% with a higher cutoff and finer grids (9 centres), and by under 1% when relaxed further (10). In the first two of those tests, weaker couplings changed by up to 11% and 6%. All of those were at the Γ point. For five more centres in smaller cells of InGaZnO₄, In₂O₃ and ZnO, three of them at a mean-value point, the higher cutoff and finer grids changed none by over 4%. In narrower gaps the spin reaches further, and the errors are larger: for Se⁺ in Si, in PBEsol, 512 sites on a mesh changed the nearest Si's coupling by about 20%, and a weaker one by over a factor of two. Each PAW file was tested on a few small radicals or free ions, against all-electron X2C in PySCF in the same functional, with the coupling's operator by our own code. Each isotope below has VASP's error in a for the worst test with s-like spin, and for the worst with pure p or d spin, whose a comes from polarisation alone, where there was such a test. Those errors are percentages of the all-electron HSE06 value, and a positive one lies on the side away from zero. With p or d spin, much of r²SCAN's and PBEsol's difference from HSE06 in a is this error in the core's treatment, so b and the atoms' spins compare the functionals more fairly. The field gradients weren't tested in that way. Quadrupole couplings of B, Zn, Ga, Ge and In may be somewhat off. Searching 61 defects again, with three times the random moves, found a lower state at 7 of their 183 stable charges (4%).", "definitions": "Couplings are for H = S·A·I, with the state's whole spin S, and include the sign of the isotope's magnetic moment. The isotropic part a is the contact term. The axial part b is half of the dipolar principal value of largest size, so an axial tensor has a + 2b along its axis and a − b across it. At g = 2, 28.0 MHz splits a line by 1 mT. Vzz is the electric field gradient's principal value of largest size, and η is |Vxx − Vyy|/|Vzz|. In the methods other than HSE06, b and Vzz are from the principal values whose axes lie nearest to HSE06's. An atom's spin is the net spin, in electrons, of all the space that is nearer to it than to any other atom, so a vacancy's is shared among its neighbours. The parts by angular momentum are those within its PAW sphere, which misses much of a diffuse orbital and can take in some of a neighbour's. Places are in Å from the defect's middle. They and the axes are in the Cartesian frame of the primitive cell below. A small v is a vacancy.", "structure_in_HSE06": {"in_words": "One As lies on a 4-fold site of Si, with 3 Si at 2.40 to 2.41 Å. A 4-fold site of Si is empty, 2.20 Å from the As.", "atoms_as_element_x_y_z_spin": ["As -0.63 -0.63 0.64 0.01", "Si -0.38 1.69 -2.01 0.03", "Si 1.69 -0.38 -2.01 0.03", "Si 2.02 2.02 0.72 0.54", "Si -2.10 0.57 2.11 0.00", "Si 0.57 -2.10 2.11 0.00", "Si -2.10 -2.10 -0.58 0.01"]}, "spin_on_all_atoms_by_element": {"HSE06": {"As": 0.01, "Si": 0.99}, "DD-PBE0": {"As": 0.01, "Si": 0.99}, "r²SCAN": {"As": 0.01, "Si": 0.99}, "PBEsol": {"As": 0.01, "Si": 0.99}, "PBEsol on the mesh": {"As": 0.01, "Si": 0.99}}, "isotopes": {"⁷⁵As": {"I": "3/2", "γ/2π_MHz/T": 7.315, "Q_barn": 0.314, "natural_abundance_percent": 100.0, "tests_on_radicals": {"with s-like spin": {"all_electron_a_in_HSE06_MHz": 1127, "VASP's_error_percent": {"HSE06": 2, "r²SCAN": -3, "PBEsol": 3}}, "with pure p spin": {"all_electron_a_in_HSE06_MHz": -25.0, "VASP's_error_percent": {"HSE06": 43, "r²SCAN": 218, "PBEsol": -30}}, "VASP's_error_in_b_in_HSE06_percent": 1}}, "²⁹Si": {"I": "1/2", "γ/2π_MHz/T": -8.465, "natural_abundance_percent": 4.6832, "tests_on_radicals": {"with s-like spin": {"all_electron_a_in_HSE06_MHz": -416, "VASP's_error_percent": {"HSE06": 1, "r²SCAN": -5, "PBEsol": 2}}, "with pure p spin": {"all_electron_a_in_HSE06_MHz": -145, "VASP's_error_percent": {"HSE06": 3, "r²SCAN": -15, "PBEsol": 8}}, "VASP's_error_in_b_in_HSE06_percent": -1}}}, "about_the_shells": "No symmetry was imposed on the runs. The approximate point group has those of the crystal's operations that keep the nearby atoms within 0.07 Å (0.2 Å in a flexible network, if its bonds match), and the main spins and their couplings within 15%, in HSE06 or on a mesh if one was run. Spins and tensors are averaged over it, since the supercell and its k-point often have less symmetry than the defect. Where they split like nuclei by more than that, the group found is too low. A shell is the nuclei of one element that lie about as far from the defect's middle and whose principal values match within about 5% of the largest, by symmetry or by chance. Its values are their mean, and its place, neighbours and axis are those of one of them. Only the defect's own atoms, those with the most spin and the most strongly coupled are given, and none that lies nearly as close to the defect's image in the next cell. The values are for one frozen structure, whose spin can be gathered on fewer atoms than ESR finds. A real centre that hops or tunnels between like distortions shows their average, and one on another of the host's sites may differ.", "approximate_point_group": "Cs", "shells": [{"nucleus": "⁷⁵As", "count": 1, "role": "the defect's own", "place_Å": "-0.63 -0.63 0.64", "from_the_nearest_atom_with_the_most_spin_Å": 3.75, "neighbours": "3 Si at 2.40 to 2.41 Å", "spin_on_each_atom": {"HSE06": 0.013, "DD-PBE0": 0.013, "r²SCAN": 0.011, "PBEsol": 0.013, "PBEsol on the mesh": 0.014}, "spin_in_its_sphere_in_HSE06": {"s": 0.002, "p": 0.002, "d": 0.001}, "isotropic_a_MHz": {"HSE06": 51.9, "DD-PBE0": 53.3, "r²SCAN": 63.1, "PBEsol": 54.9, "PBEsol on the mesh": 47.2}, "axial_b_MHz": {"HSE06": 1.42, "DD-PBE0": 1.39, "r²SCAN": 1.18, "PBEsol": 1.53, "PBEsol on the mesh": 1.65}, "principal_values_in_HSE06_MHz": [54.8, 51.1, 49.9], "axis_of_b_in_HSE06": "0.61 0.61 -0.52", "quadrupole_coupling_eQVzz/h_MHz": {"HSE06": -91.7, "DD-PBE0": -85.2, "r²SCAN": -89.5, "PBEsol": -75.9, "PBEsol on the mesh": -76.2}, "η_in_HSE06": 0.06}, {"nucleus": "²⁹Si", "count": 1, "role": "the one with the most spin in HSE06", "place_Å": "2.02 2.02 0.72", "neighbours": "3 Si at 2.34 Å", "spin_on_each_atom": {"HSE06": 0.539, "DD-PBE0": 0.487, "r²SCAN": 0.526, "PBEsol": 0.399, "PBEsol on the mesh": 0.432}, "spin_in_its_sphere_in_HSE06": {"s": 0.038, "p": 0.179, "d": -0.002}, "isotropic_a_MHz": {"HSE06": -314, "DD-PBE0": -275, "r²SCAN": -341, "PBEsol": -241, "PBEsol on the mesh": -258}, "axial_b_MHz": {"HSE06": -57.2, "DD-PBE0": -52.2, "r²SCAN": -56.1, "PBEsol": -42.4, "PBEsol on the mesh": -45.7}, "principal_values_in_HSE06_MHz": [-428, -257, -256], "axis_of_b_in_HSE06": "0.58 0.58 0.58"}, {"nucleus": "²⁹Si", "count": 2, "place_Å": "2.00 4.71 3.45", "from_the_nearest_atom_with_the_most_spin_Å": 3.83, "neighbours": "4 Si at 2.35 to 2.36 Å", "spin_on_each_atom": {"HSE06": 0.037, "DD-PBE0": 0.037, "r²SCAN": 0.037, "PBEsol": 0.035, "PBEsol on the mesh": 0.038}, "spin_in_its_sphere_in_HSE06": {"s": 0.003, "p": 0.013, "d": 0.001}, "isotropic_a_MHz": {"HSE06": -28.4, "DD-PBE0": -26.5, "r²SCAN": -31.1, "PBEsol": -25.2, "PBEsol on the mesh": -28.2}, "axial_b_MHz": {"HSE06": -4.78, "DD-PBE0": -4.73, "r²SCAN": -4.81, "PBEsol": -4.27, "PBEsol on the mesh": -4.52}, "principal_values_in_HSE06_MHz": [-38.0, -24.1, -23.2], "axis_of_b_in_HSE06": "0.59 0.57 0.57"}, {"nucleus": "²⁹Si", "count": 1, "place_Å": "4.72 4.72 0.72", "from_the_nearest_atom_with_the_most_spin_Å": 3.82, "neighbours": "4 Si at 2.36 Å", "spin_on_each_atom": {"HSE06": 0.037, "DD-PBE0": 0.037, "r²SCAN": 0.037, "PBEsol": 0.036, "PBEsol on the mesh": 0.038}, "spin_in_its_sphere_in_HSE06": {"s": 0.003, "p": 0.014, "d": 0.001}, "isotropic_a_MHz": {"HSE06": -27.1, "DD-PBE0": -24.4, "r²SCAN": -29.3, "PBEsol": -21.0, "PBEsol on the mesh": -26.5}, "axial_b_MHz": {"HSE06": -4.87, "DD-PBE0": -4.82, "r²SCAN": -4.88, "PBEsol": -4.39, "PBEsol on the mesh": -4.6}, "principal_values_in_HSE06_MHz": [-36.9, -22.7, -21.8], "axis_of_b_in_HSE06": "0.57 0.57 0.59"}, {"nucleus": "²⁹Si", "count": 2, "place_Å": "-0.38 1.69 -2.01", "from_the_nearest_atom_with_the_most_spin_Å": 3.66, "neighbours": "3 Si at 2.36 to 2.49 Å", "spin_on_each_atom": {"HSE06": 0.025, "DD-PBE0": 0.027, "r²SCAN": 0.023, "PBEsol": 0.029, "PBEsol on the mesh": 0.031}, "spin_in_its_sphere_in_HSE06": {"s": 0.003, "p": 0.003, "d": 0.002}, "isotropic_a_MHz": {"HSE06": -27.8, "DD-PBE0": -29.0, "r²SCAN": -33.9, "PBEsol": -32.4, "PBEsol on the mesh": -34.6}, "axial_b_MHz": {"HSE06": -1.87, "DD-PBE0": -1.92, "r²SCAN": -1.86, "PBEsol": -2.08, "PBEsol on the mesh": -1.84}, "principal_values_in_HSE06_MHz": [-31.5, -26.7, -25.1], "axis_of_b_in_HSE06": "0.69 -0.55 0.47"}, {"nucleus": "²⁹Si", "count": 2, "place_Å": "-2.02 0.60 -3.35", "from_the_nearest_atom_with_the_most_spin_Å": 5.91, "neighbours": "4 Si at 2.34 to 2.38 Å", "spin_on_each_atom": {"HSE06": 0.023, "DD-PBE0": 0.023, "r²SCAN": 0.024, "PBEsol": 0.024, "PBEsol on the mesh": 0.024}, "spin_in_its_sphere_in_HSE06": {"s": 0.002, "p": 0.01}, "isotropic_a_MHz": {"PBEsol": -14.8, "PBEsol on the mesh": -21.5}, "axial_b_MHz": {"HSE06": -3.22, "DD-PBE0": -3.32, "r²SCAN": -3.35, "PBEsol": -3.38, "PBEsol on the mesh": -3.03}, "principal_values_in_HSE06_MHz": [-23.6, -14.1, -13.9], "axis_of_b_in_HSE06": "0.65 0.49 0.59"}, {"nucleus": "²⁹Si", "count": 1, "place_Å": "6.08 6.08 -0.64", "from_the_nearest_atom_with_the_most_spin_Å": 5.91, "neighbours": "4 Si at 2.36 Å", "spin_on_each_atom": {"HSE06": 0.015, "DD-PBE0": 0.016, "r²SCAN": 0.016, "PBEsol": 0.016, "PBEsol on the mesh": 0.016}, "spin_in_its_sphere_in_HSE06": {"s": 0.001, "p": 0.005, "d": 0.001}, "isotropic_a_MHz": {"HSE06": -11.6, "DD-PBE0": -11.8, "r²SCAN": -13.1, "PBEsol": -13.8, "PBEsol on the mesh": -13.4}, "axial_b_MHz": {"HSE06": -1.92, "DD-PBE0": -1.93, "r²SCAN": -1.93, "PBEsol": -1.77, "PBEsol on the mesh": -1.82}, "principal_values_in_HSE06_MHz": [-15.5, -9.88, -9.48], "axis_of_b_in_HSE06": "0.62 0.62 -0.48"}, {"nucleus": "²⁹Si", "count": 2, "place_Å": "6.08 0.63 4.80", "from_the_nearest_atom_with_the_most_spin_Å": 5.92, "neighbours": "4 Si at 2.36 Å", "spin_on_each_atom": {"HSE06": 0.015, "DD-PBE0": 0.016, "r²SCAN": 0.016, "PBEsol": 0.016, "PBEsol on the mesh": 0.016}, "spin_in_its_sphere_in_HSE06": {"s": 0.001, "p": 0.005}, "isotropic_a_MHz": {"HSE06": -11.4, "DD-PBE0": -11.6, "r²SCAN": -12.9, "PBEsol": -13.1, "PBEsol on the mesh": -14.3}, "axial_b_MHz": {"HSE06": -1.92, "DD-PBE0": -1.97, "r²SCAN": -1.96, "PBEsol": -1.91, "PBEsol on the mesh": -1.76}, "principal_values_in_HSE06_MHz": [-15.3, -9.69, -9.27], "axis_of_b_in_HSE06": "0.62 -0.49 0.62"}], "agreement_between_methods": {"about": "Each is against HSE06. The overlap is 1 − Σ|s − s′|/Σ(|s| + |s′|) over all atoms, and is 1 where their spins are the same. The counts and the mean are over the shells above that have a principal value of 5 MHz or more in HSE06, and the mean is of the changes' sizes, in the principal value whose axis lies nearest to that of HSE06's largest.", "DD-PBE0": {"overlap_of_the_atoms'_spins": 0.95, "shells_with_the_same_sign_of_a": "8 of 8", "same_strongest_shell": true, "mean_change_in_the_largest_principal_value_percent": 5}, "r²SCAN": {"overlap_of_the_atoms'_spins": 0.97, "shells_with_the_same_sign_of_a": "8 of 8", "same_strongest_shell": true, "mean_change_in_the_largest_principal_value_percent": 11}, "PBEsol": {"overlap_of_the_atoms'_spins": 0.86, "shells_with_the_same_sign_of_a": "8 of 8", "same_strongest_shell": true, "mean_change_in_the_largest_principal_value_percent": 13}}, "host_crystal": {"space_group": "Fd-3m", "primitive_cell_Å": ["0.0000 2.7221 -2.7221", "-2.7221 -2.7221 0.0000", "0.0000 2.7221 2.7221"], "supercell_matrix": [[-3, -6, -3], [-3, 0, 3], [-3, 0, -3]], "nearest_image_Å": 16.3}, "run_times": ["a rough start in PBEsol or PBEsol+U, an HSE06 relaxation, and the couplings in HSE06 and then in the three other methods, and in PBEsol on a mesh, in VASP (215 atoms): 3,628 s on 32 vCPUs (AMD EPYC)."]}